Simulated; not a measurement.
{"formula": "RbTi2(PO4)3", "space_group": "R-3c", "property": "elastic stiffness", "method": {"name": "r²SCAN, from the stresses under strains of about 1% with the atoms relaxed, at 0 K", "program": "dft", "known_error": "In our tests of r²SCAN on semiconductors and insulators without moments, the bulk modulus was typically 6% from the measured one (167 crystals), and the shear modulus 4%, mostly too high (57)."}, "notes": ["The constants are the independent ones, in Voigt's notation, with x along a and y in the plane of a and b.", "The first three moduli are a polycrystal's, as Hill's means of Reuss's and Voigt's bounds, and they give the sound speeds and the Debye temperature. The hydrostatic bulk modulus is a single crystal's, in the limit of zero pressure. The minimum conductivity is Cahill's estimate of what vibrations alone would carry in the same solid fully disordered, at high temperature, and isn't the crystal's.", "An elastically stable crystal can still have unstable vibrations.", "The remaining notes are on the crystal's structure and ground state.", "In a wide-gap oxide of Ti, V, Nb, Ta, Mo or W, the gap in r²SCAN is typically 0 to 15% below the measured edge of absorption, by our tests."], "values": {"bulk_modulus_GPa": 127, "shear_modulus_GPa": 62.2, "young_modulus_GPa": 160, "poisson_ratio": 0.29, "elastically_stable": true, "elastic_constants_GPa": {"C11": 178, "C12": 72.7, "C13": 109, "C33": 241, "C44": 85.8, "C14": -11.7}, "density_g_per_cm3": 3.26, "hydrostatic_bulk_modulus_GPa": 124, "bulk_modulus_bounds_GPa": [124, 131], "shear_modulus_bounds_GPa": [59.1, 65.3], "universal_anisotropy_index": 0.58, "bulk_over_shear_modulus": 2.05, "young_moduli_along_x_y_z_GPa": [122, 122, 146], "linear_compressibilities_along_x_y_z_per_TPa": [3.6, 3.6, 0.9], "longitudinal_sound_speed_km_per_s": 8.02, "transverse_sound_speed_km_per_s": 4.37, "mean_sound_speed_km_per_s": 4.87, "debye_temperature_K": 614, "minimum_lattice_thermal_conductivity_W_per_m_K": 1.7}, "measured": ["Measured: bulk modulus 104 GPa (R-3c, single crystal, high-pressure single-crystal XRD)."], "structure": {"cell": {"a": 8.335, "c": 23.659}, "sites": [["Rb", "6b", 0, 0, 0], ["Ti", "12c", 0, 0, 0.1511], ["P", "18e", 0.2794, 0, 0.25], ["O", "36f", 0.0314, 0.2011, 0.898], ["O", "36f", 0.0657, 0.2121, 0.1995]], "relaxed_in": "r²SCAN", "starting_structure": "a measured one from the Crystallography Open Database"}, "ground_state": {"method": "r²SCAN", "program": "dft", "energy_above_hull_meV_per_atom": 0, "magnetic_order": "none"}, "run_times": {"this_property": ["r²SCAN relaxation in a fixed cell for the elastic constants, 5 runs (36 atoms, 50 k-points): from 13 s (3 steps) to 37 s (6 steps) on 16 vCPUs (AMD EPYC), summing to 2.5 min."]}}